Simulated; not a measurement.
{"formula": "Li2(OH)Cl", "space_group": "Pnma", "property": "effective masses", "method": {"name": "r²SCAN without spin–orbit coupling or phonons, as the bare bands' conductivity masses, averaged over each edge's carriers at 300 K", "program": "The DFT code and BoltzTraP2 26.3.1", "known_error": "We have no test on bands as narrow as its holes', whose masses depend strongly on the functional, and whose real carriers often hop as small polarons, while in our tests the electrons' masses of 12 semiconductors were 8% off HSE06's."}, "notes": ["A carrier's mass is the harmonic mean over directions.", "The distance to the next band is the least at one k-point, among the states within 0.1 eV of the edge.", "Values are capped at 50 mₑ. A heavier mass is only rough, and the interpolation's noise can make it far too light.", "Coordinates of k are in the reciprocal axes of the conventional cell.", "The remaining notes are on the crystal's structure and ground state.", "The gap in r²SCAN is typically 20 to 30% too narrow, by our tests."], "caution": "Some of these results are doubtful; see the notes after them.", "structure": {"cell": {"a": 9.619, "b": 5.398, "c": 5.665}, "sites": [["Li", "8d", 0.1189, 0.0002, 0.0654], ["O", "4c", 0.4792, 0.25, 0.3889], ["H", "4c", 0.4447, 0.25, 0.2288], ["Cl", "4c", 0.2969, 0.25, 0.8854]], "relaxed_in": "r²SCAN", "starting_structure": "a calculated one from the Materials Project"}, "values": {"electron_mass_mₑ": 0.59, "electron_masses_by_direction_mₑ": {"along c": 0.58, "along b": 0.59, "along a": 0.6}, "electron_density_of_states_mass_mₑ": 0.58, "effective_density_of_conduction_states_at_300_K_per_cm3": 1.1e+19, "conduction_bottom_at": "Γ", "distance_to_the_next_conduction_band_eV": 1.04, "hole_mass_mₑ": 6.0, "hole_masses_by_direction_mₑ": {"along b": 2.2, "along a": 33, "along c": "over 50"}, "hole_density_of_states_mass_mₑ": 13, "effective_density_of_valence_states_at_300_K_per_cm3": 1.1e+21, "valence_top_at": "near k = (0, 0, 0.3)", "distance_to_the_next_valence_band_eV": 0.0}, "ground_state": {"method": "r²SCAN", "program": "dft", "energy_above_hull_meV_per_atom": 2, "magnetic_order": "none"}, "notes_on_the_results": {"notes": ["Holes, whose edge lies at a point near k = (0, 0, 0.3): 2.23 mₑ along b, 32.9 along a and 55 along c, with a harmonic mean of 6.03. Their density-of-states mass, with all bands and valleys, is 12.6 mₑ. At the edge's own wavevector, the next band lies 0.04 eV lower. Among the states within 0.1 eV of the edge, that vertical distance falls to zero.", "HSE06 puts the valence top at Γ, so the holes' masses may differ from these."]}, "run_times": {"this_property": ["r²SCAN single point with band energies, 5 runs (20 atoms, 36 k-points): from 5 s (bands at 227 k-points) to 20 s (bands at 320 k-points) on 16 vCPUs, summing to 45 s.", "BoltzTraP2, band interpolation and Boltzmann transport (20 atoms, 9 bands, 456 irreducible k-points): 4 s on 4 vCPUs (AMD EPYC).", "Together these used 12 vCPU-minutes."]}}